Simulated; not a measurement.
{"formula": "ZrAl3", "space_group": "I4/mmm", "property": "core-level shift in X-ray photoemission", "of": {"line": "Al 2p", "reference": "aluminium, in space group 225"}, "method": {"name": "r²SCAN without spin–orbit coupling, with a core electron lifted to the Fermi level on one atom in a supercell of 72 atoms, and the valence electrons relaxed (ΔSCF). Our own script subtracts the reference crystal's result", "program": "VASP 6.6.1", "known_error": "In our tests on 43 lines of metals it missed the measured shifts by 0.3 eV on average, and Pd's and Pt's in intermetallics were about 0.6 too high."}, "notes": ["The sites of Al are numbered as the structure lists them, and a value without a site is the mean over its atoms.", "A positive shift is a higher binding energy than the reference's. The initial-state part is from the level's depth in the ground state, and the screening part is positive where the hole is screened less well than in the reference. Satellites, vibrations and surfaces are left out.", "The level's depth is from the crystal's own cell, and the screening part from two runs of the supercell with the same settings, with the hole and without. There the hole's atom is a species of its own, and the others may have softer PAW files.", "The reference was calculated at its measured structure."], "caution": "The crystal's structure or ground state is in some doubt; see the notes after the results.", "values": {"binding_energy_from_the_fermi_level_eV": 72.38, "binding_energy_shift_eV": -0.32, "initial_state_part_eV": -0.5, "screening_part_eV": 0.18, "binding_energy_from_the_fermi_level_by_site_eV": {"Al1": 72.31, "Al2": 72.46, "Al3": 72.37}, "binding_energy_shift_by_site_eV": {"Al1": -0.39, "Al2": -0.24, "Al3": -0.33}, "initial_state_part_by_site_eV": {"Al1": -0.57, "Al2": -0.42, "Al3": -0.51}, "screening_part_by_site_eV": {"Al1": 0.18, "Al2": 0.18, "Al3": 0.18}, "counted_from": "the Fermi level", "reference_counted_from": "the Fermi level"}, "structure": {"cell": {"a": 4.001, "c": 17.23}, "sites": [["Zr", "4e", 0, 0, 0.1189], ["Al", "4c", 0, 0.5, 0], ["Al", "4d", 0, 0.5, 0.25], ["Al", "4e", 0, 0, 0.3746]], "relaxed_in": "r²SCAN", "starting_structure": "a measured one from the Crystallography Open Database"}, "ground_state": {"method": "r²SCAN", "program": "our DFT code", "energy_above_hull_meV_per_atom": 0, "magnetic_order": "none"}, "notes_on_the_results": {"notes": ["The remaining notes are on the crystal's structure and ground state.", "Only estimates put some other structures of this formula higher, so one may still be lower. They rest on stored DFT results in our DFT code's r²SCAN."]}, "run_times": {"this_property": ["VASP, r²SCAN ground state with its core levels, 2 runs: 12 s (1 atom, 23×23×23 k-mesh) and 36 s (8 atoms, 576 k-points) on 16 vCPUs.", "VASP, r²SCAN ΔSCF core-level binding energy from a ground state and a core-hole run, 4 runs: from 77 s (27 atoms, 4×4×4 k-mesh) to 14 min (72 atoms, 3×3×3 k-mesh) on 16 vCPUs, summing to 33 min.", "Together these used 9.1 vCPU-hours.", "Its runs, timed or not, include those on its reference."]}}